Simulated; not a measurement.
{"title": "H₂O breaking the Si–Si chain bond of (*Si)(*SiH)₂SiBr, on Si(110), with one H on each top Si atom", "sort": "cleavage of a chain bond", "process": "chemical etching, by neutral molecules or atoms in a vacuum, with no ions, light or solvent", "equation": "(*Si)(*SiH)₂SiBr + H₂O(g) → (*Si)(*SiH)SiBr(OH) + *SiH₂", "notation": "A star marks an atom that is bound to the rest of the solid, a dot a dangling bond, and (g) one molecule or atom in the gas.", "surface": "Si(110), with one H on each top Si atom. On the reacting Si atom, Br took the place of H.", "molecules": ["H₂O, water"], "series": [{"series": "A molecule breaks one of a surface atom's bonds (the proton's relay: none; the surface: Si(110), with one H on each top Si atom; the site: 1; the bond: to *SiH (a chain bond); the atom's end groups: Br; the atom's bonds to the solid: 3)", "what_changes": "the etchant", "here": "H₂O"}, {"series": "A molecule breaks one of a surface atom's bonds (the etchant: H₂O; the proton's relay: none; the surface: Si(110), with one H on each top Si atom; the site: 1; the bond: to *SiH (a chain bond); the atom's bonds to the solid: 3)", "what_changes": "the atom's end groups", "here": "Br"}, {"series": "A molecule breaks one of a surface atom's bonds (the etchant: H₂O; the proton's relay: none; the atom's end groups: Br; the atom's bonds to the solid: 3; the kind of bond: one to the solid)", "what_changes": "the surface and its site", "here": "Si(110), with one H on each top Si atom; site 1; (*Si)(*SiH)₂SiBr; bond to *SiH (a chain bond)"}], "method": {"slab": "The slab was cut from the bulk crystal, with 5 atomic layers and an H-capped back. The lowest layer and its H are held. For this record DFT relaxed all but the 24 held atoms of the slab's 84 (Si₆₀H₂₃Br), in a periodic cell of 11.53 by 10.87 Å at 90° (1.25 nm²) that is 25 Å high. The cell's sides and the held atoms' places were set beforehand, with our DFT code, another plane-wave PAW code.", "dft": "Plane-wave PAW DFT in VASP 6.6.1, with a cutoff of 500 eV, a 2×2 mesh of k-points shifted from Γ by 0.5 and 0.5 of a step, Gaussian smearing of 0.01 eV and a dipole correction. Each gas is one molecule in a box, at the same cutoff. The PAW datasets are VASP's Br_GW, H_GW, O_GW_new and Si, whose projectors are applied in real space on slabs. Structures were converged on r²SCAN+rVV10's own forces, to 0.03 eV/Å unless a doubt says otherwise, by our optimiser, in which a learned potential only chooses the next point. Each energy is then a single point from a fresh start, with its total moment held at a whole number. Where a closed shell on a slab had orbitals that polarise easily, or a narrow gap, a start with opposed moments was tried too, and a triplet if that won, if the gap was narrow or, in r²SCAN+rVV10, if one atom had filled and empty levels close together. A molecule with a small gap was tried at other total moments. Other methods began from r²SCAN+rVV10's moments, and on a slab kept an open shell's total. The lowest state is given, and that search can miss a lower one. The values in HSE06-D3(BJ), rev-vdW-DF2 and RPBE are such single points on r²SCAN+rVV10's structures, and not those methods' own minima or saddles. RPBE has no dispersion term, so can put a state that dispersion binds, as it does a large adsorbed molecule, far too high. Short launches in RPBE start each run, seed its spins, and print the charges of r²SCAN+rVV10's orbitals, which they then hold still. Their energies and forces, of which VASP can warn, aren't used. HSE06's exact exchange is on VASP's coarser grid (PRECFOCK = Fast), which by an estimate puts about 1% of such cases off by 0.02 to 0.05 eV, or over 10% of a small value.", "search": "Paths were searched with the potential PET-MAD (PET-MAD-S 1.6, learned from r²SCAN without spin), with D3(BJ) added. From 2 choices of reacting atoms it relaxed 98 poses with the bonds half made, tried to climb from 4 of them to saddles, and drove the bonds from 10 other starts, and found 4 paths, repeats included. 4 of the lowest paths were then tried in DFT. The record gives one that runs downhill from the gas if there is one, and otherwise the lowest, preferring those without side reactions. Each saddle has a negative curvature in DFT, and was followed down on both sides. A lower path, or another reaction altogether, may exist. Any barrier between the gas and the path's start wasn't searched for in DFT. Beside those counts, a second search from 24 new starts, with another learned potential, offered DFT two further paths. The path that is given came from it. The lowest product was also sought by a second search, from new starts.", "clusters": "A value “on a cluster” is the slab's in HSE06-D3(BJ), plus the named method's less HSE06-D3(BJ)'s on H15BrOSi6, which is cut from each structure around the reacting atoms, with H on its 10 cut bonds. A gas is its own cluster. Those runs are PySCF's, all-electron and scalar-relativistic (X2C), with density fitting and no counterpoise correction. The functionals are in x2c-TZVPPall with added diffuse functions, and the VV10 and rVV10 terms are evaluated on densities that were converged without them. CCSD(T) is on restricted Hartree–Fock orbitals in x2c-TZVPPall, with a frozen core, and without the empty natural orbitals that MP2 and HSE06 hardly fill. MP2 adds those orbitals and the step to x2c-QZVPPall with diffuse functions, without extrapolating. Whatever the cluster leaves out, such as most of a molecule's binding by dispersion, stays the hybrid's. As a test of the cut, the change from r²SCAN+rVV10 to HSE06-D3(BJ) in the barrier differs by 0.02 eV between cluster and slab, or 1% of that value. In six steps of deposition, ωB97M-V's values on a cluster lay a mean 0.07 eV (6%) from its values on the whole slab in our DFT code, mostly binding more, and 0.19 eV (25%) for one adsorption.", "zero_point_terms": "They are harmonic, from the vibrations of 13 atoms at and around the reacting bonds, with all the others held. DFT's are from central differences of 0.03 Å, which soften the turning of an X–H, so that a free H₂'s or HF's reads up to about 200i cm⁻¹. "}, "known_errors": ["Where 17 saddles from the same search were set against experiments, mostly for small molecules on silicon and metals, r²SCAN+rVV10's energy from the gas was off by 0.38 eV on average (70% of their mean size), and too low in 16. Against seven measured activation energies of eliminations from silanes, halodisilanes and germanes in the gas, r²SCAN+rVV10 with zero-point terms was off by 0.18 eV on average (8%), and missed our mark on the changes between like reactions (0.28 eV off, or about 100% of their mean size). On those molecules ωB97M-V (7%) and CCSD(T) (5%) met our marks. The highest step of one atom's removal didn't predict the measured activation energies of eight whole etches of Si and SiO₂, and missed our mark. Three of those, all by halogens or their atoms, had a stage for which no path to a stable product was found, and the other five were off by 0.8 eV on average (about 80%). These checks, and any counts of repeated searches, are from calculations in our DFT code, another code. The quickest 26 of 28 steps that were searched afresh in both codes had the same sort of outcome, though in one a search found only a part of the path. Their r²SCAN+rVV10 barriers and other energies differed by a mean 0.018 eV (under 2%), and by at most 0.05 eV but for two reaction energies (0.13 and 0.28 eV), whose searches probably found different products. The other 2 weren't compared.", "In a random 44 steps with a whole barrier, a harder search from another seed moved that by a mean 0.04 eV (3%), and lowered no highest saddle by over 0.05 eV, but in two it found only a barrier 0.3 or 0.5 eV (5 or 48%) higher. Of eight with a partial or stray path, it lowered one by 1.05 eV (75% of those barriers' mean). Of 11 with no barrier, it gave a saddle in one. ", "Energies are electronic ones, extrapolated to no smearing, with no zero-point, thermal or entropy terms and no spin–orbit coupling. They hold for this slab and coverage, and the slab's size wasn't varied for this case."], "reacting_bonds": {"mechanism_searched": "The reacting Si atom gains OH, and the Si atom from which it parts gains H.", "site_and_mechanism": "directly", "bonds_to_form": ["Si49–O85", "Si58–H86"], "bonds_to_break": ["O85–H86", "Si49–Si58"]}, "outcome": "One saddle was found on the path.", "values": [{"quantity": "barrier"}, {"quantity": "saddle's energy from the gas"}, {"quantity": "reverse barrier"}, {"quantity": "adsorption energy", "definition": "The energy of the path's start less that of the reactants apart. It's negative where the gas binds, before it reacts. Only places near the reacting sites were searched.", "eV": {"r²SCAN+rVV10": -0.19, "CCSD(T) on a cluster": -0.16, "HSE06-D3(BJ)": -0.17, "rev-vdW-DF2": -0.18, "RPBE": 0.0, "ωB97M-V on a cluster": -0.18}, "agreement": "The slab's 3 methods with dispersion agree on the sign, and span 0.02 eV, or 11% of r²SCAN+rVV10's value.", "zero_point_term_to_add_eV": {"r²SCAN+rVV10": 0.04}}, {"quantity": "reaction energy", "definition": "The energy of the path's end less that of the reactants apart. It's negative where the step releases energy. The product is the minimum in which this path ends, and may not be the lowest.", "eV": {"r²SCAN+rVV10": 0.65, "CCSD(T) on a cluster": 0.71, "HSE06-D3(BJ)": 0.76, "rev-vdW-DF2": 0.68, "RPBE": 1.27, "ωB97M-V on a cluster": 0.59}, "agreement": "The slab's 3 methods with dispersion agree on the sign, and span 0.11 eV, or 17% of r²SCAN+rVV10's value. RPBE, without dispersion, has the same sign as r²SCAN+rVV10.", "zero_point_term_to_add_eV": {"r²SCAN+rVV10": 0.03}}, {"quantity": "reaction energy to the lowest product found", "definition": "The same equation's energy, to the lowest product found, which was built from another form of it by exchanging two groups on the reacting atom, and relaxed by DFT. No path to that product was calculated. This case's series take this value. Its route or site: directly. In it Si49 is bonded to O85, Br84, Si56 and Si46; Si58 is bonded to H81, H86, Si40 and Si51; O85 is bonded to H87 and Si49; H86 is bonded to Si58.", "eV": {"r²SCAN+rVV10": 0.52, "HSE06-D3(BJ)": 0.65, "rev-vdW-DF2": 0.57, "RPBE": 1.17}, "agreement": "The slab's 3 methods with dispersion agree on the sign, and span 0.13 eV, or 25% of r²SCAN+rVV10's value. RPBE, without dispersion, has the same sign as r²SCAN+rVV10."}], "states": {"about": "All of these are r²SCAN+rVV10's, unless a key names another method. An atom's number is its place in the cell, and a bonded neighbour is any atom within about 1.3 times the sum of the covalent radii, which at a saddle can be a mere contact. Energies count from the surface before the step, with any arriving gas far away. An imaginary wavenumber is from DFT's curvature along a direction that the optimiser's model gave, so its size is roughly a lower limit. Stiff vibrations are the harmonic ones above 1300 cm⁻¹, of the atoms around the reacting bonds alone. A slab's gap and edges are those of the whole thin slab at its k-points, surface states and underside included, so they aren't the material's own. Those points omit Γ, so they can overstate even the slab's gap, and serve only to compare states. Where a molecule has no bound empty level, its LUMO is a state of its box. The dipole is the whole cell's, and is positive where its positive end is on top. Bader's charges are left out where their basins were doubtful, and on a slab with covalent bonds between like atoms, where their signs can mislead. Hirshfeld's are on another scale, and are usually several times smaller. ", "in_order": [{"state": "the surface before the step", "is": "a minimum", "lengths_Å": {"Si49–Si58": 2.34}, "stiff_vibrations_per_cm": [2152, 2154, 2156], "bonded_neighbours_Å": {"Si49": "Br84 2.26, Si56 2.34, Si58 2.34, Si46 2.35", "Si58": "H81 1.49, Si49 2.34, Si40 2.34, Si51 2.34"}, "hirshfeld_charges_e": {"Si49": 0.08, "Si58": 0.06}, "gap_eV": {"r²SCAN+rVV10": 2.08, "HSE06-D3(BJ)": 2.51}, "band_edges_from_the_vacuum_eV": {"r²SCAN+rVV10": {"highest_filled": -5.47, "lowest_empty": -3.39}, "HSE06-D3(BJ)": {"highest_filled": -5.71, "lowest_empty": -3.2}}, "dipole_e_Å": -0.12}, {"state": "the arriving gas", "is": "a molecule of H₂O", "lengths_Å": {"O85–H86": 0.96}, "stiff_vibrations_per_cm": [1629, 3778, 3882], "bonded_neighbours_Å": {"O85": "H86 0.96, H87 0.96", "H86": "O85 0.96"}, "hirshfeld_charges_e": {"O85": -0.31, "H86": 0.15}, "homo_lumo_gap_eV": {"r²SCAN+rVV10": 7.19, "HSE06-D3(BJ)": 7.95}}, {"state": "the path's start", "is": "a minimum", "energy_eV": -0.19, "lengths_Å": {"Si49–O85": 4.41, "Si58–H86": 4.29, "O85–H86": 0.96, "Si49–Si58": 2.34}, "stiff_vibrations_per_cm": [1631, 2152, 2168, 2176, 3707, 3839], "bonded_neighbours_Å": {"Si49": "Br84 2.28, Si58 2.34, Si56 2.34, Si46 2.36", "Si58": "H81 1.49, Si49 2.34, Si40 2.34, Si51 2.35", "O85": "H86 0.96, H87 0.97", "H86": "O85 0.96"}, "hirshfeld_charges_e": {"Si49": 0.08, "Si58": 0.06, "O85": -0.29, "H86": 0.15}, "gap_eV": {"r²SCAN+rVV10": 2.08, "HSE06-D3(BJ)": 2.51}, "dipole_e_Å": -0.06}, {"state": "the saddle", "is": "a saddle", "energy_eV": 2.22, "lengths_Å": {"Si49–O85": 1.8, "Si58–H86": 1.67, "O85–H86": 1.42, "Si49–Si58": 2.63}, "angles_deg": {"H86–O85–Si49": 68, "Si58–Si49–O85": 85, "O85–H86–Si58": 162, "Si49–Si58–H86": 44}, "imaginary_wavenumber_per_cm": 863, "stiff_vibrations_per_cm": [2148, 2167, 2180, 3664], "bonded_neighbours_Å": {"Si49": "O85 1.80, H86 1.83, Si56 2.37, Si46 2.42, Si58 2.63, Br84 2.44", "Si58": "H81 1.49, H86 1.67, Si40 2.34, Si51 2.40, Si49 2.63", "O85": "H87 0.97, Si49 1.80", "H86": "Si58 1.67, Si49 1.83"}, "hirshfeld_charges_e": {"Si49": 0.18, "Si58": 0.09, "O85": -0.21, "H86": 0.02}, "gap_eV": {"r²SCAN+rVV10": 1.97, "HSE06-D3(BJ)": 2.4}, "dipole_e_Å": -0.16}, {"state": "the path's end", "is": "a minimum", "energy_eV": 0.65, "lengths_Å": {"Si49–O85": 1.67, "Si58–H86": 1.52, "O85–H86": 2.25, "Si49–Si58": 3.04}, "stiff_vibrations_per_cm": [1950, 2154, 2173, 2202, 3756], "bonded_neighbours_Å": {"Si49": "O85 1.67, H86 1.87, Br84 2.35, Si56 2.37, Si46 2.42", "Si58": "H81 1.48, H86 1.52, Si40 2.30, Si51 2.33", "O85": "H87 0.97, Si49 1.67", "H86": "Si58 1.52, Si49 1.87"}, "hirshfeld_charges_e": {"Si49": 0.23, "Si58": 0.15, "O85": -0.26, "H86": -0.08}, "gap_eV": {"r²SCAN+rVV10": 2.03, "HSE06-D3(BJ)": 2.47}, "dipole_e_Å": -0.04, "other_bonds_since_the_reactants": "Si49–H86 formed"}]}, "structures": {"about": "Positions in Å of the reacting groups and the atoms that hold them, with the vacuum along +z. The minima and saddles are r²SCAN+rVV10's. The slab is periodic in its plane, so two bonded atoms may be printed a cell apart.", "the saddle": "Si40 7.67 6.80 12.91; Si46 5.73 2.74 13.04; Si49 5.65 3.94 15.14; Si51 9.69 4.17 14.86; Si56 3.88 5.50 14.87; Si58 7.72 5.54 14.89; H81 7.74 6.37 16.12; Br84 4.68 3.67 17.37; O85 6.85 2.75 15.75; H86 7.47 3.95 15.34; H87 6.85 2.70 16.72", "the path's end": "Si40 7.79 6.93 12.82; Si46 5.68 2.65 13.13; Si49 5.48 3.78 15.26; Si51 9.65 4.15 14.83; Si56 3.82 5.43 14.95; Si58 7.84 5.61 14.71; H81 7.55 6.38 15.95; Br84 4.35 2.83 17.09; O85 6.91 3.72 16.13; H86 6.55 4.93 14.26; H87 6.81 3.34 17.00"}, "run_times": ["search for the step's paths with the learned potential PET-MAD and D3(BJ) (87 atoms): 1,484 s on 16 vCPUs (AMD EPYC).", "starts for a second search with the learned potential PET-MAD and D3(BJ) (87 atoms): 254 s on 8 vCPUs (AMD EPYC).", "searches for saddles and their ends with a learned potential, and not DFT (87 atoms): 79 s on one shared H100.", "single points on a second search's paths with the learned potential PET-MAD and D3(BJ) (87 atoms): 36 s on 4 vCPUs (AMD EPYC).", "search for the lowest product with the learned potential PET-MAD and D3(BJ) (87 atoms): 258 s on 16 vCPUs (Intel Xeon).", "first guesses at the step's saddles with the learned potential PET-MAD and D3(BJ) (87 atoms): 188 s on 16 vCPUs (AMD EPYC).", "relaxations with a learned potential, and not DFT (87 atoms): 37 s on one shared H100.", "checks of the proposed structures with the learned potential PET-MAD and D3(BJ) (87 atoms): 16 s on 8 vCPUs (AMD EPYC).", "single points of a molecule or a capped cluster in HSE06-D3(BJ), ωB97M-V, r²SCAN+rVV10, in a triple-zeta basis, in PySCF, 5 runs (3 to 23 atoms): 12 to 244 s each on 8 vCPUs (AMD EPYC, Intel Xeon).", "CCSD(T) of a molecule or a capped cluster in a triple-zeta basis, with MP2 in a quadruple-zeta one, in PySCF, 4 runs (20 to 23 atoms): 588 to 1,412 s each on 16 vCPUs (AMD EPYC).", "CCSD(T) of a molecule or a capped cluster in a triple-zeta basis, with MP2 in a quadruple-zeta one, in PySCF (3 atoms): 6 s on 8 vCPUs (AMD EPYC)."]}